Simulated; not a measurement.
{"formula": "BiMg2ZrO6", "space_group": "R3", "property": "band gap", "method": {"name": "HSE06, without phonons or spin–orbit coupling, but for the values that name the coupling", "program": "dft", "known_error": "We have no test on such magnets, and in our tests on 44 magnetic insulators of 3d metals HSE06 missed the measured gap by 0.7 eV on average."}, "notes": ["The least direct gap is taken within one spin.", "HSE06's band edges were sought on its k-mesh, at points where the ground state's bands lie at or near their edges, and where its own levels pointed to a narrower gap. So a place that symmetry doesn't fix is usually taken from those bands, and is only rough.", "That is with the moments along c, and is only an estimate, since a magnet's band edges may be other states in the two methods.", "Coordinates of k are in the reciprocal axes of the conventional cell.", "The remaining notes are on the crystal's structure and ground state.", "r²SCAN can choose the wrong magnetic order, or give one to a crystal that really has none."], "caution": "The crystal's structure or ground state is in some doubt; see the notes after the results.", "values": {"band_gap_eV": 1.01, "gap_type": "between opposite spins", "valence_top_at": "near k = (0.24, 0.06, 1.04)", "conduction_bottom_at": "Γ", "least_direct_gap_eV": 2.55, "least_direct_gap_at": "near k = (0, 0, 0.1)", "band_gap_with_spin_orbit_eV": 1.01, "sizes_of_the_largest_moments_within_atomic_spheres_μB": {"O": 0.19, "Bi": 0.12}}, "structure": {"cell": {"a": 5.389, "c": 14.334}, "sites": [["Bi", "3a", 0, 0, 0], ["Mg", "3a", 0, 0, 0.2135], ["Mg", "3a", 0, 0, 0.7162], ["Zr", "3a", 0, 0, 0.5035], ["O", "9b", 0.029, 0.6708, 0.7804], ["O", "9b", 0.0612, 0.364, 0.2777]], "relaxed_in": "r²SCAN", "starting_structure": "a calculated one from the Alexandria database"}, "ground_state": {"method": "r²SCAN", "program": "dft", "energy_above_hull_meV_per_atom": 82, "band_gap_eV": 0.31, "band_gap_with_spin_orbit_eV": 0.31, "magnetic_order": "ferromagnetic", "kind_of_order_is_decided_in_this_method": false}, "notes_on_the_results": {"notes": ["The valence top is in the majority spin, and the conduction bottom in the other.", "Spin–orbit coupling doesn't change the gap in r²SCAN on this structure, and so is taken not to change HSE06's.", "The remaining notes are on the crystal's structure and ground state.", "The magnetic order is undecided, since the lowest states are too close to rank with confidence.", "The gap depends on the order: in r²SCAN and on the same k-points, another state, with opposed spins and no net moment, has a gap that is 0.19 eV wider.", "By the formula's charges, its Bi has a partly filled s shell, so in the real crystal those ions may split into two valences, and have no moments. In our tests the lowest forms of BaBiO₃, SrBiO₃ and BiO₂ had two Bi sites and no moments."]}, "run_times": {"this_property": ["HSE06 single point with band energies (10 atoms, 4×4×4 k-mesh, bands at 3 k-points, spin-polarised): 25 s on 16 vCPUs (AMD EPYC)."]}}